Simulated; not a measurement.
{"formula": "Sr5InGa4", "space_group": "P4/mmm", "property": "relaxed structure and formation energy", "method": {"name": "r²SCAN", "program": "dft", "known_error": "On alloys and other crystals with few anions or none in our tests, it missed measured formation enthalpies by 0.05 eV per atom and volumes by 1.5% on average. Its competing phases and elements may have used any of our builds. Put on one zero, their energies agreed within 0.13 meV per atom in nine of ten, but about one magnetic run in fifty ended in another state."}, "notes": ["A learned potential took the relaxation's first steps, and DFT finished it. No distortion of lower symmetry was looked for, except any that an order of spins or orbitals brings, so the crystal may be unstable against one.", "The hull is built from a list of measured and predicted phases of these elements, in the same method. Most of those were relaxed by a learned potential and then loosely by DFT, which in a few left the potential's cell as it was.", "The states at the Fermi level are averaged over about 0.1 eV.", "A label such as Sr1 counts that element's sites, in the structure's order.", "The formation energy is relative to fcc Sr (ferromagnetic in r²SCAN, unlike the real metal; the moments lower that metal by about 8 meV per Sr atom), tetragonal In and α-Ga.", "Our list of phases has no other structure of this formula, so none was compared."], "caution": "Some of these results are doubtful; see the notes after them.", "structure": {"cell": {"a": 3.921, "c": 19.713}, "sites": [["Sr", "1a", 0, 0, 0], ["Sr", "2g", 0, 0, 0.1965], ["Sr", "2g", 0, 0, 0.392], ["In", "1d", 0.5, 0.5, 0.5], ["Ga", "2h", 0.5, 0.5, 0.0986], ["Ga", "2h", 0.5, 0.5, 0.2945]], "relaxed_in": "r²SCAN", "before_relaxation": {"source": "a calculated one from the Alexandria database", "space_group": "P4/mmm", "cell": {"a": 3.936, "c": 19.709}, "sites": [["Sr", "1a", 0, 0, 0], ["Sr", "2g", 0, 0, 0.1958], ["Sr", "2g", 0, 0, 0.3912], ["In", "1d", 0.5, 0.5, 0.5], ["Ga", "2h", 0.5, 0.5, 0.0981], ["Ga", "2h", 0.5, 0.5, 0.2938]]}}, "values": {"formation_energy_eV_per_atom": -0.422, "energy_above_hull_meV_per_atom": 92, "cohesive_energy_eV_per_atom": 2.69, "band_gap_eV": 0.0, "states_at_fermi_level_per_eV_per_atom": 0.22, "unenhanced_sommerfeld_coefficient_mJ_per_K2_per_mol_of_atoms": 0.53, "density_g_per_cm3": 4.56, "volume_Å3_per_atom": 30.31, "magnetic_order": "antiferromagnetic", "kind_of_order_is_decided_in_this_method": true, "net_moment_μB_per_formula_unit": 0.0, "dimensions_of_bonding": 3, "is_polar": false, "nearest_neighbours_Å": {"Sr–Ga": 3.37, "Sr–In": 3.5}, "neighbours": {"Sr1": "8 Ga at 3.39 Å and 6 Sr (2 at 3.87 and 4 at 3.92 Å)", "Sr2": "8 Ga at 3.38 Å and 6 Sr (1 at 3.85, 1 at 3.87 and 4 at 3.92 Å)", "Sr3": "4 Ga at 3.37 Å, 4 In at 3.50 Å and 5 Sr (1 at 3.85 and 4 at 3.92 Å)", "In": "8 Sr at 3.50 Å", "Ga1": "8 Sr (4 at 3.38 and 4 at 3.39 Å)", "Ga2": "8 Sr (4 at 3.37 and 4 at 3.38 Å)"}, "shortest_distances_of_other_pairs_Å": {"Ga–Ga": 3.86, "In–In": 3.92}, "lowest_mixture_of_other_formulas": [{"formula": "Sr8Ga7", "space_group": "P2_13", "share_of_atoms": 0.667, "formation_energy_eV_per_atom": -0.481, "structure_is_from": "the Materials Project"}, {"formula": "SrIn", "space_group": "Fdd2", "share_of_atoms": 0.2, "formation_energy_eV_per_atom": -0.564, "structure_is_from": "the Materials Project"}, {"formula": "SrGa2", "space_group": "P6/mmm", "share_of_atoms": 0.133, "formation_energy_eV_per_atom": -0.602, "structure_is_from": "the Materials Project"}], "energy_above_that_mixture_meV_per_atom": 92}, "notes_on_the_results": {"notes": ["Only some starts reach its moments, and DFT often gives such a metal moments that the real one lacks, so this one's may not be real.", "It has no gap, as the valence and conduction bands overlap, by at least 0.21 eV."]}, "run_times": {"relaxation_and_ground_state": ["The learned potential PET-MAD, first guess at the structure, which DFT may not use (10 atoms): 11 s on 4 vCPUs (AMD EPYC).", "r²SCAN single point, 15 runs (10 atoms): from 5 s (162 k-points, light settings) to 31 s (128 k-points, spin-polarised, light settings) on 4 vCPUs (AMD EPYC), summing to 4.2 min.", "r²SCAN single point, 21 runs (20 atoms, spin-polarised): from 11 s (81 k-points, light settings) to 29 s (200 k-points) on 16 vCPUs (AMD EPYC), summing to 6.4 min.", "r²SCAN relaxation, 3 runs: from 10 s (10 atoms, 128 k-points, 4 steps) to 57 s (20 atoms, 200 k-points, spin-polarised, 5 steps) on 16 vCPUs (AMD EPYC), summing to 79 s.", "r²SCAN single point with band energies, 3 runs (20 atoms, 200 k-points, spin-polarised): from 24 s (bands at 27 k-points) to 67 s (bands at 53 k-points) on 16 vCPUs (AMD EPYC), summing to 2.5 min.", "Together these used 3.0 vCPU-hours."]}}